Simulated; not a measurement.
{"formula": "Li2SO4·H2O", "space_group": "P2_1", "property": "the electronic and static permittivities, Born charges and optical vibrations at Γ", "method": {"name": "the dielectric response, starting from the crystal as relaxed in r²SCAN+D4", "program": "our DFT code", "run_in": "r²SCAN+D4", "as_run": ["Our DFT code calculated the response to a field by perturbation theory in r²SCAN, and the vibrations at Γ from displacements in r²SCAN+D4, for the relaxed crystal."], "by_quantity": ["birefringence: r²SCAN, of the electrons alone, at long wavelengths; in size", "electronic permittivity: r²SCAN", "refractive index: r²SCAN, of the electrons alone, at long wavelengths"], "in_general": "Perturbation theory gives the electronic permittivity and, except in most magnets, the Born charges. Where it can't take the ground state's functional, another stands in. Harmonic vibrations give the ions' part. Against measurements, r²SCAN's electronic permittivity was typically 5% off (HSE06's 2%), at worst 31% high or 66% low, and the top frequency 3%. Across 120 crystals, r²SCAN's static permittivity was typically 4% off below 20, and 21% above. Our DFT code gives the electrons' response and force constants. A repeat uses VASP. Our own scripts take slopes where runs give only forces or Berry phases, impose symmetry and sum rules, find the modes, and apply Gonze and Lee's formulas."}, "notes": ["Our DFT code calculated the response to a field by perturbation theory in r²SCAN, and the vibrations at Γ from displacements in r²SCAN+D4, for the relaxed crystal."], "structure": {"cell": {"a": 5.421, "b": 4.781, "c": 8.082, "beta": 107.01}, "sites": [["Li", "2a", 0.0582, 0, 0.3953], ["Li", "2a", 0.1961, 0.5079, 0.0081], ["H", "2a", 0.474, 0.9111, 0.3138], ["H", "2a", 0.4963, 0.651, 0.5464], ["S", "2a", 0.2114, 0.0093, 0.7925], ["O", "2a", 0.0596, 0.1203, 0.6217], ["O", "2a", 0.1081, 0.1278, 0.9283], ["O", "2a", 0.183, 0.7007, 0.7908], ["O", "2a", 0.4143, 0.9775, 0.409], ["O", "2a", 0.4835, 0.0889, 0.8258]], "relaxed_in": "r²SCAN+D4", "starting_structure": "a measured one from the Crystallography Open Database"}, "values": {"electronic_permittivity": "2.22 (in r²SCAN)", "static_permittivity": 5.7, "refractive_index": "1.488 (in r²SCAN)", "birefringence": "0.033 (in r²SCAN)", "lowest_optical_vibration_at_Γ_in_cm⁻¹": 69, "highest_vibration_at_Γ_without_the_longitudinal_shift_in_cm⁻¹": 3662, "highest_vibration_at_Γ_with_the_longitudinal_shift_in_cm⁻¹": 3676}, "notes_on_the_results": {"notes": ["Electronic permittivity ε∞, with the ions held: 2.26 along b, and from 2.17 to 2.22 in the plane of a and c, with a mean of 2.22. Well below the gap and above the vibrations, the mean gives a refractive index of 1.488, and the birefringence is 0.033.", "Born charges in e, as means over directions, with their range over an element's sites: Li +1.04 to +1.08, H +0.53 to +0.54, S +3.39, O −1.41 to −1.00.", "Static permittivity, with the ions free and the cell held: 8.63 along b, and from 4.15 to 4.46 in the plane of a and c, with a mean of 5.75. Of the 3.53 that the ions add to the mean, 0.86 comes from the vibration at 69 cm⁻¹ (kinetic energy 81% O and 13% H) and 0.30 from that at 391 cm⁻¹ (55% Li, 34% O and 10% H). The polar vibrations' mean frequency, weighted by what each adds and taken over inverse squares, is 126 cm⁻¹.", "Optical vibrations at Γ, without the longitudinal shift, run from 69 to 3662 cm⁻¹, and number 57. The lowest one's kinetic energy is 81% O and 13% H, and the highest one's 93% H. With the field that a long polar wave brings, the highest frequency in any direction is 3676 cm⁻¹."]}, "run_times": {"this_calculation": ["Our DFT code, r²SCAN+D4 finite-difference Γ-point phonons with their ground state (20 atoms, 48 k-points): 6.4 min on 16 vCPUs (AMD EPYC).", "Our DFT code, r²SCAN DFPT permittivity and Born charges with their ground state (20 atoms, 48 k-points): 26 s on 16 vCPUs (AMD EPYC).", "Together these used 1.8 vCPU-hours."]}}